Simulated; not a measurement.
{"formula": "BaCaZnP2", "space_group": "Cmc2_1", "property": "lattice thermal conductivity", "of": {"temperature_K": 300}, "method": {"name": "the phonons' Boltzmann equation with three-phonon, four-phonon and isotope scattering, and wave-like tunnelling between branches, on forces from r²SCAN+rVV10", "program": "The DFT code, phono3py 4.13 and FourPhonon 1.3, with our own scripts for the force constants", "known_error": "In our test of r²SCAN near 300 K on 44 crystals that are bonded in three dimensions, it lay typically 13% above single crystals' measured values and 50% above polycrystals', and one in ten was off by a factor of 2."}, "notes": ["The crystal is taken as perfectly ordered, and any mixing of its elements on one kind of site, as in a solid solution, would usually lower the conductivity, and greatly if their masses differ widely.", "The conductivity is a mean over directions, for the perfect lattice as it is at 0 K, whether or not that survives to this temperature.", "The force constants were fitted to the forces in 142 randomly displaced supercells, with Born charges found by perturbation theory with r²SCAN.", "The strongest bonds set the cubic forces' share, which says little of a loosely held atom.", "The carriers' medians are weighted by the heat that each mode carries, and that of the free path needn't be the product of the other two. These medians follow whichever modes still carry the heat, so more scattering can raise them.", "Branches are counted from the lowest at each wavevector.", "The phonons' mesh has 810 wavevectors, and a listed mode's share of the heat is that of all its equivalent wavevectors together. The modes nearest Γ also stand for the longer waves that the mesh misses, so their shares, and those of the lowest frequencies, depend on the mesh.", "Tunnelling between branches is in the conductivity, and is left out of the shares of the heat and of the medians.", "An element's sites are numbered in the order in which the structure lists them.", "Wavevectors q are in the reciprocal axes of the conventional cell. After ≡ comes the shortest equivalent one."], "caution": "The crystal's structure or ground state is in some doubt; see the notes after the results.", "values": {"conductivity_W_per_m_K": 2.9, "conductivity_by_axis_W_per_m_K": {"a": 3.9, "b": 2.2, "c": 2.6}, "isotopically_pure_conductivity_W_per_m_K": 2.9, "conductivity_in_100_nm_grains_W_per_m_K": 1.9, "conductivity_by_axis_within_one_100_nm_grain_W_per_m_K": {"a": 2.6, "b": 1.3, "c": 1.8}, "frequency_below_which_heat_is_carried_in_100_nm_grains_cm-1": {"50%": 57, "90%": 181}, "percent_of_heat_by_the_lowest_three_branches_in_100_nm_grains": 67, "lattice_thermal_diffusivity_mm2_per_s": 1.8, "isochoric_heat_capacity_MJ_per_m3_K": 1.58, "heat_carriers": {"median_free_path_nm": 41, "median_speed_km_per_s": 2.4, "median_lifetime_ps": 14, "percent_of_heat_capacity_that_carries_half_the_heat": 0.64}, "frequency_below_which_heat_is_carried_cm-1": {"50%": 44, "90%": 154}, "percent_of_heat_by_frequency_cm-1": {"0 to 40": 46, "40 to 60": 23, "60 to 80": 12, "80 to 100": 4, "100 to 120": 2, "120 to 140": 1, "140 to 160": 1, "160 to 180": 3, "180 to 200": 2, "over 200": 4}, "percent_of_heat_by_branch": {"1": 20, "2": 27, "3": 30, "4": 3, "5": 3, "6": 1, "7 to 30": 16}, "modes_that_carry_the_most_heat": [{"branch": 3, "at": "q = (1/15, 0, 0)", "equivalent_wavevectors": 2, "frequency_cm-1": 28, "speed_km_per_s": 5.1, "lifetime_ps": 81, "percent_of_heat": 5.2}, {"branch": 3, "at": "q = (0, 0, 1/9)", "equivalent_wavevectors": 2, "frequency_cm-1": 23, "speed_km_per_s": 3.9, "lifetime_ps": 81, "percent_of_heat": 3.1}, {"branch": 3, "at": "q = (0, 1/3, 1/9)", "equivalent_wavevectors": 4, "frequency_cm-1": 40, "speed_km_per_s": 4.5, "lifetime_ps": 27, "percent_of_heat": 2.8}, {"branch": 2, "at": "q = (1/15, 1/3, 1/9)", "equivalent_wavevectors": 8, "frequency_cm-1": 28, "speed_km_per_s": 2.8, "lifetime_ps": 39, "percent_of_heat": 2.6}, {"branch": 3, "at": "q = (1/15, 1/3, 1/9)", "equivalent_wavevectors": 8, "frequency_cm-1": 50, "speed_km_per_s": 4.5, "lifetime_ps": 14, "percent_of_heat": 2.6}, {"branch": 3, "at": "q = (1/15, 0, 1/9)", "equivalent_wavevectors": 4, "frequency_cm-1": 36, "speed_km_per_s": 4.5, "lifetime_ps": 28, "percent_of_heat": 2.5}, {"branch": 3, "at": "q = (0, 1/3, 0)", "equivalent_wavevectors": 2, "frequency_cm-1": 32, "speed_km_per_s": 4.8, "lifetime_ps": 32, "percent_of_heat": 2.4}, {"branch": 2, "at": "q = (1/15, 1/3, 0)", "equivalent_wavevectors": 4, "frequency_cm-1": 24, "speed_km_per_s": 2.8, "lifetime_ps": 48, "percent_of_heat": 1.9}], "heat_capacity_weighted_anharmonic_linewidth_percent_of_frequency": 2.1, "cubic_forces_at_classical_thermal_displacements_percent_of_harmonic": 18, "four_phonon_percent_of_heat_carrying_phonons_scattering": 5, "tunnelling_percent_of_conductivity": 4}, "structure": {"cell": {"a": 4.205, "b": 16.826, "c": 6.932}, "sites": [["Ba", "4a", 0, 0.2021, 0], ["Ca", "4a", 0, 0.0251, 0.2988], ["Zn", "4a", 0, 0.4114, 0.1404], ["P", "4a", 0, 0.1563, 0.5543], ["P", "4a", 0, 0.446, 0.5078]], "relaxed_in": "r²SCAN+rVV10", "starting_structure": "a calculated one from the Open Quantum Materials Database"}, "ground_state": {"method": "r²SCAN+rVV10", "program": "dft", "energy_above_hull_meV_per_atom": 0, "magnetic_order": "none"}, "notes_on_the_results": {"notes": ["The conductivity would be 6% higher without four-phonon scattering, and unchanged in the relaxation-time approximation.", "Our own correction for the longest sound waves, which phono3py's mesh samples poorly, gives 14% of the conductivity.", "The grains' walls are taken to scatter every phonon. The conductivity in grains includes 0.13 W/(m K) of tunnelling, which was calculated again with the walls' scattering added to the modes' widths. The values by axis within one grain include tunnelling.", "Tunnelling isn't calculated again for the mean values without four-phonon scattering and with one isotope of each element, but is held at 0.13 W/(m K).", "By the fitted force constants, the lowest optical mode at Γ is 68 cm⁻¹, moving the atoms mostly along a, with 95% of its kinetic energy on Ba; and the lowest mode of the waves that double the cell, at the zone-boundary point q = (1, 0, 0) ≡ (0, 1, 0), is 44 cm⁻¹, moving the atoms mostly along c, with 44% of its kinetic energy on Zn, 24% on P (14% on P2 and 10% on P1), 19% on Ca and 12% on Ba. A mode can be low because its atoms are heavy, so these shares needn't show which atom is held most loosely.", "A separate calculation of its harmonic spectrum, by frozen waves, found no imaginary mode at its own wavevectors.", "The remaining notes are on the crystal's structure and ground state.", "At its size, the gap in r²SCAN+rVV10 is typically 20 to 40% too narrow, by our tests, and can be under half the real one."]}, "run_times": {"this_property": ["Drawing of randomly displaced supercells: 2 s on 4 vCPUs (Intel Xeon).", "r²SCAN+rVV10 single point, 116 runs: from 6 s (50 atoms, 4 k-points) to 37 s (50 atoms, 24 k-points) on 16 vCPUs, summing to 24 min.", "r²SCAN+rVV10 single point, 30 runs (30 atoms): from 18 s (2×2×2 k-mesh) to 21 s (8 k-points) on 4 vCPUs (AMD EPYC), summing to 9.8 min.", "r²SCAN DFPT permittivity and Born charges with their ground state (10 atoms, 135 k-points, further k-points of its own for the field's response): 64 s on 16 vCPUs (AMD EPYC).", "phono3py and FourPhonon, phonon Boltzmann transport with three-phonon scattering and randomly sampled four-phonon processes, after a fit of force constants to given forces (10 atoms, 810 three-phonon q-points): 3.0 min on 16 vCPUs (Intel Xeon).", "Together these used 8.1 vCPU-hours."]}}